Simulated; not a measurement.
{"formula": "TbPt4In", "space_group": "F-43m", "property": "surface energy and work function", "of": {"face": "(1 0 0)", "termination": "half a plane of Tb, with 2 Pt at 0.95 Å beneath it as cut"}, "method": {"name": "r²SCAN on a slab", "program": "our DFT code", "known_error": "In our r²SCAN tests, work functions were 0.2 eV too low on average and up to 0.7 (37 faces of 16 crystals), and five elements' mean surface energies within 21% of measurement; compounds' are untested."}, "notes": ["The surface stress is rough: in our test on one face of a metal, it went from 0.8 to 1.9 N/m with the mesh and the thickness.", "The cut leaves half of one plane on each side, and a face that ends in a whole plane can have very different values.", "The cut breaks 20.8 Tb–Pt (3.15 Å), 13.9 Pt–In (3.15 Å), 13.9 Pt–Pt (2.67 Å) and 6.9 Tb–In (3.29 Å) bonds per nm², for the two new faces together.", "The slab is bare and stoichiometric. A learned potential (PET-OMat) chose its cut and starting positions, from which r²SCAN relaxed it, with its middle held. A reconstruction may have been missed, and no other thickness was tried.", "The values leave out spin–orbit coupling.", "The remaining notes are on the crystal's structure and ground state.", "Tb is calculated as trivalent, with its 4f electrons held in the core, so their moment and levels are left out. Its PAW file is pslibrary's, regenerated with an added f projector that was set by agreement with VASP.", "The ground state's values with spin–orbit coupling are our DFT code's without it, plus the changes that VASP finds in r²SCAN, since our DFT code can't add it with our PAW files that hold 4f electrons in the core."], "caution": "Some of these results are doubtful; see the notes after them.", "structure": {"cell": {"a": 7.589}, "sites": [["Tb", "4a", 0, 0, 0], ["Pt", "16e", 0.6246, 0.6246, 0.6246], ["In", "4c", 0.25, 0.25, 0.25]], "relaxed_in": "r²SCAN", "starting_structure": "a calculated one from the Materials Project", "slab": {"atoms": 48, "thickness_A": 15.2, "surface_cell": {"a": 7.59, "b": 7.59, "gamma": 90.0}}}, "values": {"surface_energy_J_per_m2": 1.37, "work_function_eV": 3.71, "tensile_surface_stress_averaged_over_directions_N_per_m": 2.1, "outer_atoms_move_out_from_slab_middle_A": {"Tb": -0.45}}, "ground_state": {"method": "r²SCAN", "program": "our DFT code", "energy_above_hull_meV_per_atom": 45, "magnetic_order_without_4f_moments": "none"}, "notes_on_the_results": {"notes": ["Relaxed in a learned potential, the crystal itself gains a little by distorting, which may have lowered this surface energy by up to 0.07 J/m²."]}, "run_times": {"this_property": ["The learned potential PET-OMat, first guess at the structure, which DFT may not use (6 atoms): 7 s on 4 vCPUs (Intel Xeon).", "The learned potential PET-OMat, screening and relaxations of candidate slabs, 3 runs (at most 112 atoms): from 84 s (1 face) to 5.4 min (7 faces) on 16 vCPUs (AMD EPYC), summing to 8.6 min.", "Our DFT code, r²SCAN relaxation in a fixed cell, 6 runs (cell with vacuum): from 24 s (24 atoms, 49 k-points, 5 steps) to 3.3 min (60 atoms, 21 k-points, 6 steps) on 16 vCPUs (AMD EPYC), summing to 9.8 min.", "Our DFT code, r²SCAN single point, 9 runs: from 26 s (24 atoms, 121 k-points, cell with vacuum) to 3.6 min (60 atoms, 44 k-points, cell with vacuum) on 16 vCPUs (AMD EPYC), summing to 14 min.", "Our DFT code, r²SCAN single point, 2 runs (6 atoms): 74 s (1,815 k-points) and 2.6 min (2,200 k-points) on 4 vCPUs (AMD EPYC).", "Together these used 8.9 vCPU-hours.", "These runs were for 6 cuts of its faces together."]}}